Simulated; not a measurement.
{"formula": "RbFeMo2O8", "space_group": "P-3m1", "property": "relaxed structure and ground state", "method": {"name": "r²SCAN+D3", "program": "dft", "in_general": "The crystal is relaxed with density functional theory in a plane-wave PAW code, using r²SCAN+D3, with spin. That is r²SCAN, a meta-GGA functional, with the D3(BJ) correction for dispersion forces. DFT starts from a learned potential's guess (PET-MAD or PET-OMat) where that lies near the starting structure, and from the starting structure too where the guess goes far. A few collinear magnetic orders are tried wherever a moment survives, and the relaxation keeps the starting symmetry unless such an order lowers it. All this is at 0 K, for perfectly ordered crystals, without zero-point energy, spin–orbit coupling or a Hubbard U. D3 adds an attraction between pairs of atoms, whose strength goes by their elements and their numbers of neighbours. It is used with Becke–Johnson damping and without its three-body term. D4 has one, but its pair terms differ too, since they depend on charges and have other fitted numbers. In the binding between layers, chains or molecules, that difference outweighed the triples in about half of 38 crystals that we compared. For some elements the pairs' strength can change abruptly with the number of neighbours, which put steps of up to 75 meV per atom in the energies of their measured crystals as we scaled the cells. Such steps turned up with Cr, Mn, Fe, Co, Ni, Ge, Mo, Tc, Ru, Pd, In, Sn, W, Re, Tl and Pb, though seldom with some of them."}, "notes": ["The dispersion term of r²SCAN+D3 can change abruptly with an atom's number of neighbours. As we scaled measured crystals' cells, this put steps of up to 43 meV per atom in the energies of some with Fe, and of up to 13 meV per atom in the energies of some with Mo. We didn't check this crystal or its elements' references for such a step. One could make its cell and energy wrong."], "caution": "Some of these results are doubtful; see the notes after them.", "values": {"volume_Å3_per_atom": 18.03, "density_g_per_cm3": 3.54, "formation_energy_eV_per_atom": -2.077, "band_gap_eV": 2.13, "least_direct_gap_eV": 2.16, "magnetic_order": "antiferromagnetic", "net_spin_moment_μB_per_formula_unit": 0.0, "largest_atomic_spin_moment_μB": 3.95}, "structure": {"cell": {"a": 5.724, "c": 7.626}, "sites": [["Rb", "1a", 0, 0, 0], ["Fe", "1b", 0, 0, 0.5], ["Mo", "2d", "1/3", "2/3", 0.276], ["O", "2d", "1/3", "2/3", 0.0502], ["O", "6i", 0.1621, 0.8379, 0.3465]], "relaxed_in": "r²SCAN+D3", "starting_structure": "a calculated one from the Materials Project", "before_relaxation": {"space_group": "P-3m1", "cell": {"a": 5.788, "c": 7.877}, "sites": [["Rb", "1a", 0, 0, 0], ["Fe", "1b", 0, 0, 0.5], ["Mo", "2d", "1/3", "2/3", 0.2791], ["O", "2d", "1/3", "2/3", 0.0568], ["O", "6i", 0.1614, 0.8386, 0.3486]]}}, "notes_on_the_results": {"notes": ["Relaxed RbFeMo₂O₈: space group P-3m1, 12 atoms in the primitive cell, 18.03 Å³ per atom, 3.54 g/cm³", "Neighbours: Rb has 12 O (6 at 3.09 and 6 at 3.33 Å). Fe has 6 O at 1.99 Å [FeO₆ octahedron]. Mo has 4 O (1 at 1.72 and 3 at 1.78 Å) [MoO₄ tetrahedron]. O1 has 1 Mo at 1.72 Å and 3 Rb at 3.33 Å. O2 has 1 Mo at 1.78 Å, 1 Fe at 1.99 Å (Mo–O–Fe 162°) and 1 Rb at 3.09 Å. The shortest Fe–Mo distance is 3.72 Å, Rb–Fe 3.81 Å and Rb–Mo 3.92 Å.", "Formation energy: −2.077 eV per atom, from bcc Rb (space group Im-3m), ferromagnetic bcc Fe (space group Im-3m), bcc Mo (space group Im-3m) and O₂ molecules.", "D3's coefficients for Mo aren't steady in this crystal. As its lengths go from 85% to 102%, their change moves D3's energy by 15.9 meV per atom, by the program s-dftd3. In our tests of HSE06+D3, crystals in which it moved by over 8 meV per atom typically came out 2% larger in volume than in r²SCAN+rVV10, and others 3% smaller. So this cell and its energy may be false.", "Magnetism: antiferromagnetic, with no net moment. Spins are opposed in 2/3 of the Fe–Fe pairs at 5.72 Å and in all at 7.63 Å. The spins form alternating (011) layers, 4.2 Å apart. The moments within atomic spheres, whose radii are about 0.4 of each atom's shortest bond and so grow with it, are Fe ±3.95, O2 ±0.07 μB.", "This is the lowest state found from five collinear starts. On the structure relaxed from parallel spins, rougher runs with fewer k-points give the states these energies in meV per Fe, by the share of Fe–Fe pairs that are opposed: this order (2/3 at 5.72 Å and all at 7.63 Å), −4.0; 2/3 at 5.72 Å and none at 7.63 Å, −3.9; none at 5.72 Å and all at 7.63 Å, 0.0; parallel, 0. With the full k-points, and relaxed only where that promised a gain, this state lies 3.9 meV per Fe below parallel spins. Relaxing this order promised next to no gain, so its structure is the one to which the parallel start relaxed. The list leaves out the state without moments, which lies at +2151.", "Band gap (r²SCAN+D3): 2.13 eV, indirect. The least direct gap is 2.16 eV. That is in the zone of the magnetic cell, which is twice as large as the crystal's primitive cell and folds its bands."], "on_the_method": {"caveats": ["D3's coefficients for Mo aren't steady in this crystal. As its lengths go from 85% to 102%, their change moves D3's energy by 15.9 meV per atom, by the program s-dftd3. In our tests of HSE06+D3, crystals in which it moved by over 8 meV per atom typically came out 2% larger in volume than in r²SCAN+rVV10, and others 3% smaller. So this cell and its energy may be false.", "D3's coefficients change steeply with this crystal's size, which may have given it a false cell, energy, modulus or magnetic order."]}}, "run_times": {"this_calculation": ["r²SCAN+D3 single point, 7 runs: from 5 s (12 atoms, 36 k-points, light settings) to 20 s (12 atoms, 240 k-points, spin-polarised) on 4 vCPUs, summing to 78 s.", "r²SCAN+D3 single point, 3 runs (spin-polarised): from 6 s (24 atoms, 24 k-points, light settings) to 25 s (12 atoms, 288 k-points) on 16 vCPUs (AMD EPYC), summing to 43 s.", "r²SCAN+D3 relaxation (12 atoms, 48 k-points, spin-polarised, 13 steps): 24 s on 4 vCPUs (AMD EPYC).", "r²SCAN+D3 single point with band energies, 2 runs (24 atoms, 144 k-points, spin-polarised): 26 s (bands at 75 k-points) and 31 s (bands at 52 k-points) on 16 vCPUs (AMD EPYC).", "s-dftd3, D3 dispersion energies at several volumes (12 atoms): 1 s on 4 vCPUs (Intel Xeon).", "Together these used 34 vCPU-minutes."]}}